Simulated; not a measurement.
{"formula": "Zr4FeNiAs2", "space_group": "Pm", "property": "magnetic ground state among collinear orders", "method": {"name": "r²SCAN", "program": "dft", "known_error": "On metals of V to Ni other than oxides and halides in our tests, it told rightly whether a magnet has a net moment or is an antiferromagnet in 82 of 96, made strong magnets' net moments 14% too large on average, and gave moments to 13 of 22 that have no magnetic order. Its competing phases and elements may have used any of our builds. Put on one zero, their energies agreed within 0.13 meV per atom in nine of ten, but about one magnetic run in fifty ended in another state."}, "notes": ["The moments are spins alone, and a site's is that within a sphere whose radius is about 0.4 of its atom's shortest bond.", "A label such as Zr1 counts that element's sites, in the structure's order.", "r²SCAN puts the magnetic metals Cr, Fe and Co too low in energy beside many of their compounds, so one that has been made can seem unstable, most of all where that element is among its competing phases.", "Plain r²SCAN's moments in the antiferromagnetic metals that we tested were about right where the measured ones are large, but 1 to 2 μB too high where those are about 2 μB or less. Plain r²SCAN also gives moments, small or large, to many metals that have no magnetic order."], "caution": "Some of these results are doubtful; see the notes after them.", "values": {"magnetic_order": "antiferromagnetic", "kind_of_order_is_decided_in_this_method": true, "net_moment_μB_per_formula_unit": 0.0, "site_moments_μB": {"Zr1": [0.13, -0.13], "Zr2": [0.05, -0.05], "Zr3": [0.12, -0.12, 0.0], "Zr4": [0.2, -0.2, 0.0], "Fe": [2.08, -2.08], "Ni": [0.12, -0.12, 0.0]}, "list_of_orders": [{"order": "spins opposed in none of the Fe–Fe pairs at 3.71 Å, none at 5.38 Å and all at 7.64 Å", "energy_meV_per_magnetic_atom": -3.8}, {"order": "spins opposed in none of the Fe–Fe pairs at 3.71 Å, none at 5.38 Å and half at 7.64 Å", "energy_meV_per_magnetic_atom": -1.5}, {"order": "parallel spins", "energy_meV_per_magnetic_atom": 0}, {"order": "spins opposed in none of the Fe–Fe pairs at 3.71 Å, all at 5.38 Å and none at 7.64 Å", "energy_meV_per_magnetic_atom": 0.9}, {"order": "the ground state's order (spins opposed in half of the Fe–Fe pairs at 3.71 Å, all at 5.38 Å and none at 7.64 Å)", "energy_meV_per_magnetic_atom": 3.3}, {"order": "spins opposed in all of the Fe–Fe pairs at 3.71 Å, all at 5.38 Å and none at 7.64 Å", "energy_meV_per_magnetic_atom": 29}]}, "structure": {"cell": {"a": 5.372, "b": 3.719, "c": 7.622, "beta": 110.08}, "sites": [["Zr", "1a", 0, 0, 0], ["Zr", "1a", 0.4718, 0, 0.483], ["Zr", "1b", 0.0643, 0.5, 0.6452], ["Zr", "1b", 0.5426, 0.5, 0.1292], ["Fe", "1a", 0.3911, 0, 0.8585], ["Ni", "1b", 0.1363, 0.5, 0.2768], ["As", "1a", 0.9063, 0, 0.3534], ["As", "1b", 0.6356, 0.5, 0.7751]], "relaxed_in": "r²SCAN", "starting_structure": "a calculated one from the Open Quantum Materials Database"}, "ground_state": {"method": "r²SCAN", "program": "dft", "energy_above_hull_meV_per_atom": 67}, "notes_on_the_results": {"notes": ["By their coarse meshes of k-points, the list's energies can be several meV off.", "Spins are opposed in half of the Fe–Fe pairs at 3.72 Å and in all at 5.37 Å. The spins form (210) layers 2.1 Å apart, two up and two down.", "This is the lowest state found from 17 collinear starts. The list's distances and energies, per Fe, are from rougher runs with fewer k-points, on the structure relaxed from parallel spins. With the two compared states relaxed and with the full k-points, this state lies 12.4 meV per Fe below parallel spins. The order that is lowest in the list ends 7.5 meV per Fe above this one. The list leaves out further states, from +3.4 up.", "In its magnetic order, a distortion shifts atoms by up to 0.04 Å, which is averaged out in the structure that is given."]}}